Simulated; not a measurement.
{"formula": "Y3Ga5O12", "space_group": "Ia-3d", "property": "lattice thermal conductivity", "of": {"temperature_K": 600}, "method": {"name": "the phonons' Boltzmann equation with three-phonon, four-phonon and isotope scattering, and wave-like tunnelling between branches, on forces from r²SCAN", "program": "The DFT code, phono3py 4.13 and FourPhonon 1.3, with our own scripts for the force constants and the isotopes' scattering", "known_error": "In our test of r²SCAN near 300 K on 44 crystals that are bonded in three dimensions, it lay typically 13% above single crystals' measured values and 50% above polycrystals', and one in ten was off by a factor of 2. Our tests used an earlier version of our scripts."}, "notes": ["The conductivity is a mean over directions, for the perfect lattice as it is at 0 K, whether or not that survives to this temperature.", "The force constants were fitted to the forces in 18 randomly displaced supercells, with Born charges found by perturbation theory with r²SCAN.", "The strongest bonds set the cubic forces' share, which says little of a loosely held atom.", "The carriers' medians are weighted by the heat that each mode carries, and that of the free path needn't be the product of the other two. These medians follow whichever modes still carry the heat, so more scattering can raise them.", "Branches are counted from the lowest at each wavevector.", "The phonons' mesh has 125 wavevectors, and a listed mode's share of the heat is that of all its equivalent wavevectors together. The modes nearest Γ also stand for the longer waves that the mesh misses, so their shares, and those of the lowest frequencies, depend on the mesh.", "Tunnelling between branches is in the conductivity, and is left out of the shares of the heat and of the medians. Tunnelling isn't calculated again for any figure in grains, with one isotope or without four-phonon scattering.", "The grains' walls are taken to scatter every phonon.", "Wavevectors q are in the reciprocal axes of the conventional cell.", "The remaining notes are on the crystal's structure and ground state.", "The gap in r²SCAN is typically 20 to 30% too narrow, by our tests."], "values": {"conductivity_W_per_m_K": 4.5, "isotopically_pure_conductivity_W_per_m_K": 4.5, "conductivity_in_100_nm_grains_W_per_m_K": 3.1, "lattice_thermal_diffusivity_mm2_per_s": 1.4, "isochoric_heat_capacity_MJ_per_m3_K": 3.31, "heat_carriers": {"median_free_path_nm": 50, "median_speed_km_per_s": 3.7, "median_lifetime_ps": 14, "percent_of_heat_capacity_that_carries_half_the_heat": 0.26}, "frequency_below_which_heat_is_carried_cm-1": {"50%": 53, "90%": 114}, "percent_of_heat_by_frequency_cm-1": {"0 to 50": 31, "50 to 75": 40, "75 to 100": 15, "100 to 125": 4, "125 to 150": 2, "150 to 175": 1, "175 to 200": 1, "200 to 225": 1, "over 225": 4}, "percent_of_heat_by_branch": {"1": 21, "2": 33, "3": 29, "4": 2, "5": 1, "6": 2, "7 to 240": 13}, "modes_that_carry_the_most_heat": [{"branch": 3, "at": "q = (1/5, 1/5, 0)", "equivalent_wavevectors": 12, "frequency_cm-1": 55, "speed_km_per_s": 7.0, "lifetime_ps": 16, "percent_of_heat": 18.1}, {"branch": 2, "at": "q = (1/5, 1/5, 0)", "equivalent_wavevectors": 12, "frequency_cm-1": 31, "speed_km_per_s": 3.9, "lifetime_ps": 47, "percent_of_heat": 16.7}, {"branch": 1, "at": "q = (1/5, 1/5, 0)", "equivalent_wavevectors": 12, "frequency_cm-1": 29, "speed_km_per_s": 3.8, "lifetime_ps": 24, "percent_of_heat": 7.8}, {"branch": 3, "at": "q = (2/5, 1/5, 1/5)", "equivalent_wavevectors": 24, "frequency_cm-1": 92, "speed_km_per_s": 6.3, "lifetime_ps": 5.2, "percent_of_heat": 7.0}, {"branch": 2, "at": "q = (2/5, 1/5, 1/5)", "equivalent_wavevectors": 24, "frequency_cm-1": 51, "speed_km_per_s": 3.6, "lifetime_ps": 14, "percent_of_heat": 6.5}, {"branch": 1, "at": "q = (2/5, 1/5, 1/5)", "equivalent_wavevectors": 24, "frequency_cm-1": 51, "speed_km_per_s": 3.6, "lifetime_ps": 10, "percent_of_heat": 4.5}, {"branch": 2, "at": "q = (3/5, 1/5, 0)", "equivalent_wavevectors": 24, "frequency_cm-1": 65, "speed_km_per_s": 3.3, "lifetime_ps": 10, "percent_of_heat": 3.4}, {"branch": 2, "at": "q = (2/5, 0, 0)", "equivalent_wavevectors": 6, "frequency_cm-1": 43, "speed_km_per_s": 3.7, "lifetime_ps": 24, "percent_of_heat": 3.2}], "heat_capacity_weighted_anharmonic_linewidth_percent_of_frequency": 4.0, "cubic_forces_at_classical_thermal_displacements_percent_of_harmonic": 21, "four_phonon_percent_of_heat_carrying_phonons_scattering": 5, "tunnelling_percent_of_conductivity": 26}, "structure": {"cell": {"a": 12.282}, "sites": [["Y", "24c", 0.125, 0, 0.25], ["Ga", "16a", 0, 0, 0], ["Ga", "24d", 0.375, 0, 0.25], ["O", "96h", 0.0276, 0.0552, 0.6499]], "relaxed_in": "r²SCAN", "starting_structure": "a measured one from the Crystallography Open Database"}, "measured": ["The measured thermal conductivity of the lattice is 9 W/(m K) (quoted by Santonocito et al., Scientific Reports, 2024).", "Defects scatter too, so a real sample's value tends to lie below a perfect crystal's."], "ground_state": {"method": "r²SCAN", "program": "dft", "energy_above_hull_meV_per_atom": 0, "magnetic_order": "none"}, "notes_on_the_results": {"notes": ["The isotopes' scattering is by Tamura's formula, with each atom's density of modes from our own sum over 4,166 wavevectors, in place of phono3py's widths.", "The conductivity may not be converged, since the mesh of phonons has only 125 wavevectors.", "The conductivity would be 4% higher without four-phonon scattering, and unchanged in the relaxation-time approximation.", "Our own correction for the longest sound waves, which phono3py's mesh samples poorly, gives 17% of the conductivity.", "A separate calculation of its harmonic spectrum, by frozen waves, found no imaginary mode at its own wavevectors."]}, "run_times": {"this_property": ["Drawing of randomly displaced supercells: 6 s on 4 vCPUs (Intel Xeon).", "r²SCAN single point, 11 runs: from 31 s (320 atoms, 1 k-point) to 2.5 min (400 atoms, 2 k-points) on 16 vCPUs, summing to 15 min.", "r²SCAN single point (400 atoms, 1 k-point): 3 s on one H100 GPU.", "r²SCAN single point, 10 runs: from 60 s (240 atoms, 2 k-points) to 5.3 min (320 atoms, 1 k-point) on 4 vCPUs, summing to 27 min.", "r²SCAN DFPT permittivity and Born charges with their ground state (80 atoms, 3×3×3 k-mesh, 3×3×3 k-mesh for the density and further k-points of its own for the field's response): 5 s on one H100 GPU.", "phono3py and FourPhonon, phonon Boltzmann transport with three-phonon scattering and randomly sampled four-phonon processes, after a fit of force constants to given forces (80 atoms, 125 three-phonon q-points): 8.6 min on 60 vCPUs (AMD EPYC).", "Together these used 14 vCPU-hours and 8 s of an H100."]}}